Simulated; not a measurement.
{"formula": "Ca2Ag4Zn3In", "space_group": "P-4m2", "property": "orbital make-up of the electronic states", "method": {"name": "r²SCAN, with Löwdin's projections of the states", "program": "our DFT code", "known_error": "In our tests on 61 crystals, our DFT code and VASP agreed within 0.05 eV on a centre and 1 point on a share nine times in ten, but another choice of orbitals often changes a share by 10 to 60% of itself, and typically moves a centre by 0.1 eV, or by 0.3 for an early metal's d and 0.7 for a metal's p."}, "notes": ["Our DFT code projects the states on free atoms' orbitals, made orthogonal by Löwdin's method, and our own script averages over energy, so counts and shares are approximate.", "A shell's centre is the mean energy of the middle 80% of its filled states, over all its element's atoms, and its marks are the means around their 10% and 90% points. Its count includes its share of the bonds, so a formally empty shell has one too.", "In our tests against measurement (in arXiv:1505.05245 and arXiv:2007.11150), r²SCAN put the d states of Zn and Cd 1.6 to 3.2 eV too high.", "Energies are from the Fermi level, and states are counted down to −12 eV, or −17 for Zn 3d, In 5s and In 5p. A shell may have gaps between its marks, so its centre is a mean and needn't be a level. Weight in a distant band can pull a mark far out, and the centre too.", "Densities of states are of both spins, and are converged to about 5%, except beside narrow peaks and in dips. Those at the Fermi level are averaged over about 0.1 eV, so beside a steep edge they take in its tail.", "The empty d shell of Ca is projected on for the shares, and not for the counts.", "The d shell of Ca is wide enough to take in part of the neighbours' states, so its weight at the Fermi level can be too high.", "These states are calculated without spin–orbit coupling, which would split In 5p."], "caution": "Some of these results are doubtful; see the notes after them.", "structure": {"cell": {"a": 4.224, "c": 11.783}, "sites": [["Ca", "2g", 0, 0.5, 0.2454], ["Ag", "1a", 0, 0, 0], ["Ag", "1b", 0.5, 0.5, 0], ["Ag", "2g", 0, 0.5, 0.652], ["Zn", "1c", 0.5, 0.5, 0.5], ["Zn", "2g", 0, 0.5, 0.8671], ["In", "1d", 0, 0, 0.5]], "relaxed_in": "r²SCAN", "starting_structure": "a calculated one from the Alexandria database"}, "values": {"filled_shells": {"Ag 4d": {"electrons_per_atom": 9.9, "centre_eV": -5.21, "lower_mark_eV": -6.2, "upper_mark_eV": -4.4}, "Zn 3d": {"electrons_per_atom": 10.0, "centre_eV": -7.56, "lower_mark_eV": -7.7, "upper_mark_eV": -7.0}, "In 5s": {"electrons_per_atom": 1.6, "centre_eV": -5.54, "lower_mark_eV": -8.2, "upper_mark_eV": -1.5}, "In 5p": {"electrons_per_atom": 2.9, "centre_eV": -2.7, "lower_mark_eV": -6.3, "upper_mark_eV": -0.4}}, "states_at_the_fermi_level_per_eV_per_atom": 0.43, "mean_states_per_eV_per_atom_in_ranges_from_the_fermi_level": {"−1.5 to 0 eV": 0.37, "−0.3 to 0 eV": 0.41, "0 to 0.3 eV": 0.43, "0 to 1.5 eV": 0.44}, "shares_at_the_fermi_level_percent": {"Ca 3d": 28, "In 5p": 16, "Ag 4d": 4, "In 5s": 2, "the rest": 51}, "states_at_the_fermi_level_per_eV_per_atom_of_its_element": {"Ca 3d": 0.59, "Ag 4d": 0.042, "Zn 3d": 0.006, "In 5s": 0.069, "In 5p": 0.67}}, "ground_state": {"method": "r²SCAN", "program": "our DFT code", "energy_above_hull_meV_per_atom": 68, "magnetic_order": "none"}, "notes_on_the_results": {"notes": ["Within 1.5 eV of the Fermi level the density of states, per eV and atom and averaged over about 0.1 eV, is highest (0.48) at +0.50 eV. Within 1.5 eV of the Fermi level it is lowest (0.25) at the lower end of that range.", "The rest of the states lies in shells that aren't named, such as most elements' outer s, or in no orbital, as between the atoms. At the Fermi level it is so large that the named shells are a poor description. Most metals' empty p shells aren't projected on, so their neighbours' counts and shares take in part of that weight."]}, "run_times": {"this_property": ["Our DFT code, r²SCAN single point with density of states, 2 runs (10 atoms, 243 k-points, 1,536-point k-mesh for the density of states): 19 to 74 s each on 16 vCPUs.", "Of these, the runs added for the analysis of the shells (methods run: r²SCAN) used 20 vCPU-minutes.", "Of these, the runs added for the analysis of the Fermi level (methods run: r²SCAN) used 5.1 vCPU-minutes.", "A calculation may also rest on runs that weren't added for it."]}}